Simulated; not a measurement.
{"defect": "Al in place of Ga", "place": "3.6 Å into the GaN from interface 1, the Ga face, (0001), of GaN under Al₀.₂₅Ga₀.₇₅N", "stack": "Al₀.₂₅Ga₀.₇₅N on GaN(0001)", "series": ["Al on the Ga site of GaN in a stack of Al₀.₂₅Ga₀.₇₅N on GaN(0001), by its depth at interface 1, the Ga face, (0001), of GaN under Al₀.₂₅Ga₀.₇₅N"], "model": "The clean cell has 320 atoms and is 12.7 × 11.0 Å in the plane. It repeats 13 Å of GaN and 13 Å of Al₀.₂₅Ga₀.₇₅N, with no vacuum. The cell is a coherent (0001) superlattice of 13 Å of GaN and 13 Å of Al₀.₂₅Ga₀.₇₅N, with GaN's r²SCAN lattice constant in the plane (a = 3.184 Å). The Al₀.₂₅Ga₀.₇₅N is stretched by 0.7%. An alloy is ordered, so that each site's four neighbours have their sublattice's mean composition, and its band edges differ somewhat from a random one's. The stack has no carriers to screen its interfaces' polarisation charges, so each layer has a field, and there is no electron gas. It was built from the ideal lattices, and r²SCAN relaxed its atoms and its period.", "method": "Plane-wave PAW DFT in our DFT code, with waves that fade out about a cutoff of 510 eV and end at 561, the one k-point (¼, ¼, ¼) and 0.01 eV of Gaussian smearing. The meta-GGA r²SCAN and the screened hybrid HSE06 each relaxed all the atoms, at a fixed lattice. The learned potential PET-MAD, which knows no charge, relaxed 52 starts near this site and proposed 12 forms. Rough neutral single points, and then the relaxed states' orbitals, suggested which charges could be stable with the Fermi level between about -0.3 and 3.5 eV on HSE06's scale below. No charge past ±4 was tried, nor past ±2 in a cell that differs from the clean one only by an O atom or an added H. r²SCAN relaxed the likeliest forms, and some that were built by rule, with the charge +2, +1, 0 or −1. In each charge that it held, it also relaxed any new form among the lowest two that another learned potential found from those forms and 32 or more distortions. That search had two rounds, whose starts and forms are counted together, repeats included. The second had more and other distortions, and handed up to twice as many forms to r²SCAN. HSE06 relaxed the lowest of them and further starts, with the charge 0 or −1. Each charge's lowest state was then solved again, in every functional, with a free spin and a search for lower electronic states. A charge counts only if it stays at the defect. Its periodic images are removed by this study's own solution of Komsa and Pasquarello's model, with a Gaussian charge and a fitted dipole between layers of calculated permittivity, lined up at the far atoms. As a check, HSE06 relaxed each state again in a cell of twice the area, without that search. A layer's band edges are calculated apart, in the same functional on a k-mesh, and lined up by the potential at its inner atoms. They are the bulk material's, and lack a thin layer's confinement, though a monolayer's are those of the lone sheet. A crystal's have r²SCAN's shift from spin–orbit coupling, which nothing else has, and a glass's lie in the tails of its bands. No energy has vibrations or temperature.", "known_errors": "Against 10 measured levels of dangling bonds at Si and SiC under SiO₂, HSE06 was 0.58 eV off on average (28% of the gap). That failed our check, as it did no better between like cases than predicting no change. On Si its +1/0 levels were on average 0.31 eV too low (28%), and its 0/−1 levels 0.13 eV too high (12%). On SiC those of a C adatom over a second-layer C, which may not be the measured centre, were 2.01 eV too high (62%). Against 46 measured levels of main-group defects in bulk crystals, placed in the middle of such stacks' channels, HSE06 gave a value for 43, and was 0.13 eV off on average (7% of the gap). That missed our marks, but beat predicting no change between like cases. Against 24 measured levels of transition metals placed likewise, HSE06 was 0.18 eV off on average (13% of the gap). That passed our check. Against 7 measured valence offsets of heterojunctions, HSE06 was 0.12 eV off on average (23% of their size). That missed our marks, but beat predicting no change between like cases. HSE06's isotropic hyperfine couplings were a median of 22% from 9 measured ones. That missed our marks, but beat predicting no change between like cases. A 4×4 k-mesh moved r²SCAN's formation energies of seven defects by up to 0.03 eV (about 1%) in a stack on Si that is 12 Å wide, and a Si vacancy's by 0.18 eV (about 5%) in one of 11 Å. The search for forms had one round unless the method says two, and it can miss a lower one, above all in a glass. After one round, a harder search put some charge over 0.1 eV lower in r²SCAN in 18 of 70 random defects, by 0.55 eV on average (19% of those formation energies) and up to 1.3. After two, a third round did so in 8 of 50 others, by 0.47 eV on average (23% of those formation energies) and up to 1.0. A state with fewer than two unpaired electrons had our DFT code's light search for lower electronic states, and its standard one lowered none of 180 such states. In 139 defects, VASP's r²SCAN levels on the same structures differed by 0.02 eV on average (0.8% of the first layer's HSE06 gap).", "notes": ["None of the other charges that were tried gave HSE06 a deep level in that range. This cell can't show a shallow level."], "conventions": "Edges, levels and orbitals count from each functional's own valence edge of GaN, where that layer comes nearest to the defect. A formation energy has the Fermi level there, and exchanges atoms with fcc Al and α-Ga. A solid element has its r²SCAN structure, a dense k-mesh, and no spin unless it's Cr, Mn, Fe, Co or Ni. A hybrid's energy for a metal is a doubtful zero, as the program often warned there of an unstable state, and its search lowered Co and Ni by 0.1 to 0.3 eV an atom. Atoms keep their numbers in the clean stack. The near atoms' places count from the defect's centre, with z across the layers. Each is at its periodic image nearest that, so a bond may cross the cell's edge. An IAO charge is an atom's charge in our DFT code's intrinsic atomic orbitals.", "the_site_in_the_clean_stack_in_HSE06": {"atoms": [{"atom": "Ga127", "bonds_angstrom": ["N 1.944", "N 1.945", "N 1.946", "N 1.957"], "bond_angles_degrees": [109.1, 109.1, 109.1, 109.8, 109.8, 109.9], "iao_charge": 0.85}]}, "band_edges_eV": {"HSE06": {"GaN": {"valence": 0.0, "conduction": 3.21}, "Al₀.₂₅Ga₀.₇₅N": {"valence": -0.25, "conduction": 3.47}}, "HISS": {"GaN": {"valence": 0.0, "conduction": 4.06}, "Al₀.₂₅Ga₀.₇₅N": {"valence": -0.28, "conduction": 4.32}}, "TASK": {"GaN": {"valence": 0.0, "conduction": 3.11}, "Al₀.₂₅Ga₀.₇₅N": {"valence": -0.26, "conduction": 3.42}}, "r²SCAN": {"GaN": {"valence": 0.0, "conduction": 2.36}, "Al₀.₂₅Ga₀.₇₅N": {"valence": -0.24, "conduction": 2.65}}, "G₀W₀ from HSE06, in the bulk crystal, on HSE06's scale, with no like correction to the defect's levels": {"known_error": "G₀W₀'s edges aren't shown to be better than the hybrids'. It has no vertex terms or vibrations, its gap of Si is 1.41 eV, or 26% over the 1.12 measured at room temperature, and a start from r²SCAN made seven crystals' gaps 6 to 15% narrower.", "GaN": {"valence": -0.8, "conduction": 3.11}, "Al₀.₂₅Ga₀.₇₅N": {"valence": -1.08, "conduction": 3.4}}}, "lowest held charges as the Fermi level rises through the gap of GaN": {"HSE06": ["0"], "HISS": ["0"], "TASK": ["0"], "r²SCAN": ["0"]}, "charge_states": [{"charge": "0", "formation_energy_eV": {"HSE06": -1.86, "HISS": -1.94, "r²SCAN": -1.92}, "in_HSE06": {"net_spin_moment_mu_B": 0, "atoms": [{"atom": "Al321", "bonds_angstrom": {"N101": 1.895, "N108": 1.895, "N99": 1.896, "N143": 1.907}, "bond_angles_degrees": [109.0, 109.0, 109.0, 110.0, 110.0, 110.0], "iao_charge": 1.08}], "new_bonds_angstrom": {"N99–Al321": 1.9, "N101–Al321": 1.89, "N108–Al321": 1.9, "N143–Al321": 1.91}, "largest_move_of_a_host_atom_angstrom": {"within 5 Å": 0.05, "beyond": 0.0}, "included_correction_for_periodic_images_eV": 0.0, "near_atoms_angstrom": {"Al321": [0.0, 0.0, 0.0], "N101": [0.0, 1.79, -0.62], "N108": [-1.55, -0.9, -0.62], "N99": [1.55, -0.9, -0.61], "N143": [0.0, 0.0, 1.91], "Ga147": [1.59, -0.92, 2.58], "Ga92": [-1.59, -0.92, -2.58], "Ga85": [0.0, 1.83, -2.58], "Ga83": [1.59, -0.92, -2.58], "Ga156": [-1.58, -0.92, 2.59], "Ga149": [0.0, 1.83, 2.59], "Ga121": [-1.59, 2.75, 0.0], "Ga120": [-3.17, 0.0, 0.0], "Ga116": [-1.59, -2.75, 0.0], "Ga113": [1.59, 2.75, 0.0], "Ga123": [1.59, -2.75, 0.0], "Ga119": [3.18, 0.0, 0.0]}}, "change of HSE06's formation energy in a cell of twice the area, eV": 0.0}], "to_add_to_HSE06's_formation_energies_eV": {"with Ga from GaN that is in equilibrium with the element N": -1.12}, "charges_tried_and_not_held": {"HSE06": {"−1": "an electron lay in the stack's own empty states, wholly or in part"}, "r²SCAN": {"+2": "a hole lay in the stack's own filled states, wholly or in part", "+1": "a hole lay in the stack's own filled states, wholly or in part", "−1": "an electron lay in the stack's own empty states, wholly or in part"}}, "agreement_of_the_functionals": {"formation_energies_of_one_sign": "1 of 1"}, "run_times": ["r²SCAN relaxation in our DFT code, 7 runs (320 atoms): 90 to 656 s each on 16 vCPUs (AMD EPYC, AMD EPYC 9755, Intel Xeon, Intel Xeon 6975P-C).", "search of the defect's forms with the learned potential PET-MAD, 2 runs (320 atoms): 157 to 257 s each on 16 vCPUs (AMD EPYC).", "r²SCAN single point with a search for lower states in our DFT code, 2 runs (320 atoms): 120 to 254 s each on 32 vCPUs (AMD EPYC, Intel Xeon).", "r²SCAN rough single points on the proposed forms in our DFT code, 2 runs (320 atoms): 108 to 367 s each on 16 vCPUs (Intel Xeon).", "r²SCAN relaxation in our DFT code, 3 runs (320 atoms): 178 to 537 s each on 32 vCPUs (AMD EPYC, Intel Xeon).", "relaxations with a learned potential, and not DFT, 2 runs (320 atoms): 7 s each on one shared H100.", "HSE06 relaxation in our DFT code, 3 runs (320 atoms): 226 to 1,293 s each on 32 vCPUs (AMD EPYC, AMD EPYC 9755).", "HSE06 single point with a search for lower states in our DFT code (320 atoms): 52 s on one H200.", "HSE06 single point with a search for lower states in our DFT code (320 atoms): 51 s on one H100.", "HISS single point with a search for lower states in our DFT code (320 atoms): 65 s on one H100.", "HISS single point with a search for lower states in our DFT code (320 atoms): 78 s on one H200.", "TASK single point with a search for lower states in our DFT code (320 atoms): 15 s on one H100.", "TASK single point with a search for lower states in our DFT code (320 atoms): 158 s on 32 vCPUs (AMD EPYC).", "HSE06 relaxation in our DFT code (640 atoms): 900 s on 60 vCPUs (AMD EPYC).", "HSE06 relaxation in our DFT code (640 atoms): 44 s on one H100."]}